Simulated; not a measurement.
{"formula": "Cr2F5", "space_group": "C2/c", "property": "effective masses", "method": {"name": "r²SCAN+U without spin–orbit coupling or phonons, as the bare bands' conductivity masses, averaged over each edge's carriers at 300 K", "program": "The DFT code and BoltzTraP2 26.3.1"}, "notes": ["A carrier's mass is the harmonic mean over directions.", "The distance to the next band is the least at one k-point, among the states within 0.1 eV of the edge.", "The moments are held in their order, which a real crystal may have lost at 300 K. Another order, even of nearly the same energy, can halve or double a heavy mass.", "Values are capped at 50 mₑ. A heavier mass is only rough, and the interpolation's noise can make it far too light.", "These masses can depend strongly on the U, and with the same U two codes differed by a quarter in one of our tests. Real carriers in such a crystal may hop as small polarons, which are left out.", "The remaining notes are on the crystal's structure and ground state.", "In our tests on five chlorides and bromides, the gap in r²SCAN with a U was up to 1.5 eV too narrow. We have tested no fluoride, whose gap may be several eV too narrow.", "r²SCAN+U can choose the wrong magnetic order, or give one to a crystal that really has none."], "caution": "Some of these results are doubtful; see the notes after them.", "values": {"electron_mass_mₑ": 2.0, "electron_masses_by_direction_mₑ": {"at 25° from the normal to the bc plane": 0.68, "along b": 43, "at 25° from c": "over 50"}, "electron_density_of_states_mass_mₑ": 5.7, "effective_density_of_conduction_states_at_300_K_per_cm3": 3.4e+20, "distance_to_the_next_conduction_band_of_its_spin_eV": 0.57, "hole_mass_mₑ": 10, "hole_masses_by_direction_mₑ": {"at 21° from the normal to the bc plane": 3.7, "at 21° from c": "over 50", "along b": "over 50"}, "hole_density_of_states_mass_mₑ": 13, "effective_density_of_valence_states_at_300_K_per_cm3": 1.1e+21, "distance_to_the_next_valence_band_of_its_spin_eV": 0.06}, "structure": {"cell": {"a": 7.81, "b": 7.453, "c": 7.131, "beta": 120.56}, "sites": [["Cr", "4c", 0.25, 0.25, 0], ["Cr", "4d", 0.25, 0.25, 0.5], ["F", "4e", 0, 0.1838, 0.25], ["F", "8f", 0.1327, 0.223, 0.6787], ["F", "8f", 0.1808, 0.4957, 0.4602]], "relaxed_in": "r²SCAN+U (U = 1 eV on Cr)", "starting_structure": "a measured one from the Crystallography Open Database"}, "ground_state": {"method": "r²SCAN+U", "program": "dft", "energy_above_hull_meV_per_atom": 10, "magnetic_order": "antiferromagnetic"}, "notes_on_the_results": {"notes": ["Electrons: 0.68 mₑ at 25° from the normal to the bc plane, 43.1 along b and 61 at 25° from c, with a harmonic mean of 1.99. Their density-of-states mass, with all bands and valleys, is 5.73 mₑ. At the edge's own wavevector, the next band of its spin lies 0.66 eV higher. Among the states within 0.1 eV of the edge, that vertical distance falls to about 0.57 eV.", "Holes: 3.74 mₑ at 21° from the normal to the bc plane, 65 at 21° from c and 220 along b, with a harmonic mean of 10.5. Their density-of-states mass, with all bands and valleys, is 12.6 mₑ. At the edge's own wavevector, the next band of its spin lies 0.23 eV lower. Among the states within 0.1 eV of the edge, that vertical distance falls to about 0.06 eV.", "The gap of these bands, 1.19 eV, is well under HSE06's, 2.62, but HSE06 can overstate the gaps of such compounds, so either may be the nearer.", "The magnetic cell is twice as large as the crystal's primitive cell. That folds the bands, so the next band can be the same one, brought from another wavevector.", "The remaining notes are on the crystal's structure and ground state.", "The lowest calculated mixture of competing phases rests on the fitted energy of Cr, with which that metal's compounds are usually off by 0.1 eV for each of its atoms, and seldom by over 0.3. Alloys and other metal-rich compounds of Cr are left out in r²SCAN+U, and one of them might lower the mixture.", "In rougher runs, whose k-points may differ, another magnetic order has nearly the lowest one's energy, and a gap in r²SCAN+U that is about 0.4 eV wider."], "on_the_method": {"known_error": "We have no test on magnets or on bands as narrow as its holes', whose masses depend strongly on the functional and the U, and whose real carriers often hop as small polarons."}}, "run_times": {"this_property": ["r²SCAN+U single point with band energies, 5 runs (28 atoms, 120 k-points, spin-polarised): from 42 s (bands at 52 k-points) to 4.4 min (bands at 290 k-points) on 16 vCPUs, summing to 12 min.", "BoltzTraP2, band interpolation and Boltzmann transport (28 atoms, 6 bands, 569 irreducible k-points): 8 s on 4 vCPUs (Intel Xeon).", "Together these used 3.2 vCPU-hours."]}}